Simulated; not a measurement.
{"formula": "Li2Mg8Ni", "space_group": "C2/m", "property": "optical response and colour of a metal", "method": {"name": "r²SCAN", "program": "dft", "known_error": "In our tests on 21 metals, its reflectance near 633 nm missed the measured one by 4 percentage points in the median, but by 19 to 28 in copper, TiN and AuAl₂, and in an earlier test by 38 in VN."}, "notes": ["The spectrum is that of independent particles, without local fields or spin–orbit coupling. The free electrons' damping isn't calculated, but taken as 0.1 eV. The transitions between bands are smeared by 0.1 eV, and their lifetimes, which would smooth peaks and dips, are left out.", "A reflectance is a flat surface's at normal incidence, and the colour is that of its mirror reflection in daylight. They and ε are means over polarisations. The film is free-standing and has that mean ε, and the sunlight is AM1.5G. The sphere is far smaller than the wavelength, and a value for a range is a mean over photon energy.", "The lowest plasmon is taken as the first energy at which ε₁ rises through zero with an ε₂ under 2, or under 5 if that zero is sharp. The strongest peak of energy loss can lie far higher. Over 8 eV ε₁ often grazes zero, so the plasmon can be many eV wide, and another zero could have counted. Its energy hasn't been tested against measurement."], "values": {"unscreened_plasma_energy_of_free_electrons_eV": 5.75, "least_unscreened_plasma_energy_over_polarisations_eV": 5.47, "polarisation_of_plasmon_and_onset": "in the direction in which the crystal conducts best", "lowest_plasmon_eV": 11.12, "interband_onset_eV": null, "reflectance_percent": {"450 nm": 79, "550 nm": 80, "633 nm": 78, "650 nm": 77}, "permittivity_at_633_nm": {"ε1": -26, "ε2": 26}, "interband_ε2": {"0.5 eV": 55, "0.75 eV": 27, "1 eV": 20, "1.25 eV": 28, "1.5 eV": 43, "2 eV": 23, "3 eV": 6.2, "5 eV": 1.2}, "plasmonic_quality_−ε1/ε2_at_633_nm": 0.98, "colour_CIELAB": {"L*": 91, "a*": -1, "b*": 0, "C*": 1}, "sunlight_absorbed_by_an_opaque_piece_percent": 24, "daylight_through_a_10_nm_film_percent": 18, "width_of_hyperbolic_range_eV": 0.0, "absorption_of_a_small_sphere_in_water_um2_per_um3": {"400 to 700 nm": 9.6, "700 to 1350 nm": 3.8}, "mean_interband_ε2_from_800_to_2500_nm": 31}, "structure": {"cell": {"a": 15.787, "b": 4.713, "c": 5.801, "beta": 93.01}, "sites": [["Li", "4i", 0.3518, 0, 0.8302], ["Mg", "4i", 0.0862, 0, 0.4085], ["Mg", "4i", 0.162, 0, 0.911], ["Mg", "4i", 0.2793, 0, 0.3649], ["Mg", "4i", 0.4669, 0, 0.2335], ["Ni", "2a", 0, 0, 0]], "relaxed_in": "r²SCAN", "starting_structure": "a calculated one from the Alexandria database"}, "ground_state": {"method": "r²SCAN", "program": "dft", "energy_above_hull_meV_per_atom": 20, "magnetic_order": "none"}, "notes_on_the_results": {"notes": ["The free electrons' plasma energy is 5.75 eV (6.2 along b, 5.5 at 7° from a and 5.5 nearly perpendicular to the ab plane). The plasmon is given for light polarised in the direction in which the crystal conducts best. With the transitions between bands, the lowest plasmon lies at 11.12 eV, where that polarisation's ε₁ rises through zero and ε₂, with the free electrons' part, is 0.18.", "Up to 8 eV, the mean ε₂ of the transitions between bands has a local peak of 43 at 1.6 eV. For light polarised in the direction in which the crystal conducts best, the ε₂ of the transitions between bands is already over 1 at 0.3 eV, the lowest energy that is looked at, so no onset is given. A clear window, in which it stays under 1 just above the plasmon, is looked for only where the plasmon lies under 5 eV.", "At 633 nm, depending on the polarisation, the reflectance runs from 75 to 80%, a contrast of 5 points.", "Between 0.5 and 5 eV, a small sphere of it in water absorbs with its most prominent peak at 1.18 eV, where its cross-section for each volume is 5.0 μm² per μm³ and ε is −7.0 + 22i for the polarisation that absorbs most. By 5 eV that cross-section has risen further, to 407. The sphere's plasmon needs ε₁ near −3.5 and a small ε₂.", "From 1.21 eV to 1.45 eV, ε₁ is negative for one polarisation and positive for another. But to count as hyperbolic it has to be larger in size than ε₂ in both, and no such range is 0.05 eV wide. Within that stretch it comes nearest at 1.27 eV, where ε is −4.1 + 34i at 8° from a and 4.4 + 32i nearly perpendicular to the ab plane."]}, "run_times": {"this_property": ["r²SCAN single point with independent-particle optics (11 atoms, 270 k-points, 135-point k-mesh for the optics, 122 bands, k·p interpolation between the k-points): 36 s on 16 vCPUs (Intel Xeon)."]}}